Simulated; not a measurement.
{"formula": "Ca2Pd", "space_group": "I4/mcm", "property": "electric field gradients and quadrupole couplings", "method": {"name": "r²SCAN", "program": "our DFT code", "known_error": "In our tests on 74 crystals, 83 quadrupole couplings of various elements lay typically 10% from the measured ones, and within 25% four times in five, though small ones can be far off."}, "notes": ["The gradients are for atoms at rest. Vzz is the tensor's principal value of largest size. A coupling is the size of eQVzz/h, for the isotope's tabulated quadrupole moment Q (Stone, IAEA, INDC(NDS)-0833, 2021).", "The gradient at Pd is what is left of large parts that cancel. In our repeats of gradients over 0.3 × 10²¹ V/m² that passed our other checks, our DFT code's and VASP's sizes differed by over a quarter at 3 of 36 sites of Pd and 12 of 55 of Pt."], "caution": "Some of these results are doubtful; see the notes after them.", "structure": {"cell": {"a": 7.202, "c": 6.33}, "sites": [["Ca", "8h", 0.1808, 0.6808, 0], ["Pd", "4a", 0, 0, 0.25]], "relaxed_in": "r²SCAN", "starting_structure": "a calculated one from the Alexandria database"}, "values": {"sites": {"Ca": {"Vzz_1e21_V_per_m2": -3.22, "asymmetry": 0.54, "Vzz_axis": "at right angles to c", "isotope": "43Ca", "quadrupole_coupling_size_MHz": 3.17, "highest_NQR_line_MHz": 0.659}, "Pd": {"Vzz_1e21_V_per_m2": -9.0, "asymmetry": 0.0, "isotope": "105Pd", "quadrupole_coupling_size_MHz": 144, "highest_NQR_line_MHz": 43.1}}}, "ground_state": {"method": "r²SCAN", "program": "our DFT code", "energy_above_hull_meV_per_atom": 33, "magnetic_order": "none"}, "notes_on_the_results": {"notes": ["At Pd, a coarser mesh of k-points may change the gradient by up to a quarter, or by 0.04 × 10²¹ V/m² where it is small."]}, "run_times": {"this_property": ["Our DFT code, r²SCAN single point with electric field gradients (6 atoms, 14×14×14 k-mesh): 9 s on 16 vCPUs (AMD EPYC).", "Our DFT code, r²SCAN single point with electric field gradients (6 atoms, 11×11×11 k-mesh): 15 s on 4 vCPUs (AMD EPYC).", "Together these used 3.4 vCPU-minutes."]}}